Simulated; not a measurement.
{"formula": "InAlRuO6", "space_group": "P-31c", "property": "phonon spectrum", "method": {"name": "harmonic phonons by finite displacements in r²SCAN", "program": "The DFT code for the forces and phonopy 4.13 for the interpolation, with our own scripts for the force constants and sums", "known_error": "In our tests on crystals that r²SCAN makes magnetic metals, the highest optical frequency at Γ, without any longitudinal shift, was typically 4% from the measured one and at worst 19% (12 crystals), but it gave a stable ferromagnet (hcp Co) a large imaginary mode in two programs."}, "notes": ["The force constants are from frozen waves at 4 distinct wavevectors, on a superlattice that is at least 9 Å across.", "The electrons are smeared by 0.15 eV, which weakens any anomaly that comes from the Fermi surface.", "On a superlattice under 10 Å across the displacements may be off by 5% or more, since it has few of the long waves on which they rest.", "The sums over the modes are given whether or not the crystal survives to each temperature, and leave out anharmonicity, thermal expansion, the electrons' part and the spins' part.", "The k-points can move a metal's low modes far: in our tests a denser mesh raised one by half in one metal, and made a large imaginary one real in another.", "The spectrum is that of this magnetic state, and weak moments that the real metal lacks could hide an instability.", "An instability that the Fermi surface causes between the calculated wavevectors could be missed, as could a weak one to a uniform strain.", "The Debye temperature is that of a Debye spectrum with the same mean frequency, and can lie far from the usual one, which rests on the sound waves.", "The dispersion's lines are in the reciprocal axes of the conventional cell, and run from Γ up to the wave that doubles the primitive cell. A point with * is interpolated, which is least sure for the lowest branches, and can make a real mode imaginary. On a superlattice under 10 Å across, a low mode with * can be off by half or more, as one was in our test of HfVGe.", "The remaining notes are on the crystal's structure and ground state.", "Without a U, r²SCAN can turn an insulating oxide or halide with moments into a metal.", "r²SCAN can give a metal moments that are too large, or that the real one lacks, and can choose the wrong order."], "caution": "Some of these results are doubtful; see the notes after them.", "structure": {"cell": {"a": 4.969, "c": 9.088}, "sites": [["In", "2b", 0, 0, 0], ["Al", "2c", "1/3", "2/3", 0.25], ["Ru", "2d", "2/3", "1/3", 0.25], ["O", "12i", 0.0039, 0.3612, 0.137]], "relaxed_in": "r²SCAN", "starting_structure": "a calculated one from the Alexandria database"}, "values": {"has_imaginary_modes": false, "highest_frequency_cm-1": 740, "optical_frequencies_at_gamma_cm-1": [120, 120, 138, 138, 155, 156, 162, 189, 189, 212, 237, 238, 238, 276, 276, 331, 331, 347, 347, 347, 358, 370, 402, 411, 411, 411, 411, 467, 467, 472, 472, 512, 512, 527, 527, 541, 541, 548, 553, 576, 576, 606, 611, 616, 638, 638, 653, 671, 671, 731, 734], "frequencies_at_zone_boundary_cm-1": {"A": [67, 67, 67, 67, 101, 101, 171, 171, 174, 174, 174, 174, 221, 221, 256, 256, 256, 256, 340, 340, 340, 340, 351, 351, 389, 389, 411, 411, 411, 411, 468, 468, 468, 468, 522, 522, 522, 522, 551, 551, 553, 553, 553, 553, 607, 607, 636, 636, 658, 658, 658, 658, 732, 732], "M": [80, 113, 121, 124, 140, 140, 142, 147, 155, 167, 195, 221, 234, 238, 260, 267, 273, 290, 297, 317, 318, 337, 346, 354, 354, 357, 392, 392, 404, 410, 450, 466, 472, 476, 527, 532, 532, 538, 538, 542, 556, 565, 571, 592, 593, 607, 625, 636, 637, 651, 668, 674, 709, 723], "L": [102, 102, 122, 122, 133, 133, 140, 140, 169, 169, 214, 214, 229, 229, 268, 268, 279, 279, 307, 307, 331, 331, 346, 346, 356, 356, 387, 387, 413, 413, 460, 460, 473, 473, 531, 531, 538, 538, 541, 541, 553, 553, 581, 581, 601, 601, 636, 636, 652, 652, 661, 661, 718, 718]}, "dispersion_cm-1": {"(ζ, 0, 0)": {"ζ = 0": [0, 0, 0, 120, 120, 138, 138, 155, 156, 162, 189, 189, 212, 237, 238, 238, 276, 276, 331, 331, 347, 347, 347, 358, 370, 402, 411, 411, 411, 411, 467, 467, 472, 472, 512, 512, 527, 527, 541, 541, 548, 553, 576, 576, 606, 611, 616, 638, 638, 653, 671, 671, 731, 734], "ζ = 1/4*": [70, 79, 102, 114, 127, 131, 142, 158, 170, 176, 186, 203, 206, 221, 247, 258, 272, 278, 320, 326, 336, 340, 351, 356, 377, 385, 390, 395, 404, 408, 459, 470, 473, 475, 519, 523, 528, 536, 541, 547, 548, 558, 574, 576, 596, 617, 623, 646, 650, 654, 660, 661, 716, 729], "ζ = 1/2": [80, 113, 121, 124, 140, 140, 142, 147, 155, 167, 195, 221, 234, 238, 260, 267, 273, 290, 297, 317, 318, 337, 346, 354, 354, 357, 392, 392, 404, 410, 450, 466, 472, 476, 527, 532, 532, 538, 538, 542, 556, 565, 571, 592, 593, 607, 625, 636, 637, 651, 668, 674, 709, 723]}, "(ζ, ζ, 0)": {"ζ = 0": [0, 0, 0, 120, 120, 138, 138, 155, 156, 162, 189, 189, 212, 237, 238, 238, 276, 276, 331, 331, 347, 347, 347, 358, 370, 402, 411, 411, 411, 411, 467, 467, 472, 472, 512, 512, 527, 527, 541, 541, 548, 553, 576, 576, 606, 611, 616, 638, 638, 653, 671, 671, 731, 734], "ζ = 1/3*": [104, 104, 116, 126, 126, 148, 156, 156, 161, 182, 188, 188, 240, 255, 260, 260, 289, 289, 299, 299, 324, 324, 337, 337, 379, 379, 390, 396, 397, 400, 453, 467, 468, 468, 527, 532, 534, 534, 536, 536, 551, 551, 594, 594, 607, 619, 620, 620, 639, 639, 669, 669, 714, 726], "ζ = 1/2": [80, 113, 121, 124, 140, 140, 142, 147, 155, 167, 195, 221, 234, 238, 260, 267, 273, 290, 297, 317, 318, 337, 346, 354, 354, 357, 392, 392, 404, 410, 450, 466, 472, 476, 527, 532, 532, 538, 538, 542, 556, 565, 571, 592, 593, 607, 625, 636, 637, 651, 668, 674, 709, 723]}, "(0, 0, ζ)": {"ζ = 0": [0, 0, 0, 120, 120, 138, 138, 155, 156, 162, 189, 189, 212, 237, 238, 238, 276, 276, 331, 331, 347, 347, 347, 358, 370, 402, 411, 411, 411, 411, 467, 467, 472, 472, 512, 512, 527, 527, 541, 541, 548, 553, 576, 576, 606, 611, 616, 638, 638, 653, 671, 671, 731, 734], "ζ = 1/4*": [34, 34, 55, 98, 98, 134, 155, 155, 166, 168, 186, 186, 214, 232, 243, 243, 270, 270, 334, 334, 345, 345, 348, 355, 377, 399, 411, 411, 412, 412, 466, 466, 470, 470, 516, 516, 526, 526, 544, 544, 549, 553, 567, 567, 606, 610, 623, 645, 645, 648, 668, 668, 731, 733], "ζ = 1/2": [67, 67, 67, 67, 101, 101, 171, 171, 174, 174, 174, 174, 221, 221, 256, 256, 256, 256, 340, 340, 340, 340, 351, 351, 389, 389, 411, 411, 411, 411, 468, 468, 468, 468, 522, 522, 522, 522, 551, 551, 553, 553, 553, 553, 607, 607, 636, 636, 658, 658, 658, 658, 732, 732]}}, "density_of_states": {"bin_width_cm-1": 40, "percent_of_modes": [0, 1, 5, 8, 6, 5, 7, 4, 9, 7, 4, 7, 1, 14, 5, 6, 7, 2, 2]}, "mean_frequency_cm-1": 397, "mean_frequency_by_element_cm-1": {"In": 151, "Al": 387, "Ru": 271, "O": 461}, "debye_temperature_of_the_mean_frequency_K": 762, "widest_gap_cm-1": 36, "branch_groups": [{"branches": 30, "range_cm-1": [0, 414], "kinetic_energy_percent": {"O": 50, "In": 20, "Ru": 17, "Al": 14}}, {"branches": 4, "range_cm-1": [450, 476], "kinetic_energy_percent": {"O": 93}}, {"branches": 20, "range_cm-1": [512, 740], "kinetic_energy_percent": {"O": 87}}], "zero_point_energy_meV_per_atom": 73.8, "vibrational_free_energy_meV_per_atom": {"50 K": 74, "100 K": 73, "200 K": 66, "298 K": 52, "600 K": -23, "1000 K": -179}, "vibrational_entropy_J_per_K_mol_atoms": {"50 K": 0.7, "100 K": 3.3, "200 K": 10.0, "298 K": 16.4, "600 K": 30.9, "1000 K": 43.0}, "isochoric_heat_capacity_J_per_K_mol_atoms": {"50 K": 1.9, "100 K": 6.1, "200 K": 13.6, "298 K": 18.1, "600 K": 22.8, "1000 K": 24.1}, "isochoric_specific_heat_at_298_K_J_per_g_K": 0.481, "mean_on_site_force_constant_N_per_m": {"In": 188, "Al": 275, "Ru": 605, "O": 225}, "rms_displacement_along_one_axis_at_298_K_Å": {"In": 0.065, "Al": 0.066, "Ru": 0.055, "O": 0.073}, "rms_displacement_along_one_axis_at_0_K_Å": {"In": 0.033, "Al": 0.045, "Ru": 0.03, "O": 0.053}, "rms_displacement_by_axis_at_298_K_Å": {"In": {"c": 0.063, "perpendicular to c": 0.066}, "Al": {"c": 0.074, "perpendicular to c": 0.062}, "Ru": {"c": 0.062, "perpendicular to c": 0.052}, "O": {"c": 0.076, "perpendicular to c": 0.071}}}, "ground_state": {"method": "r²SCAN", "program": "dft", "energy_above_hull_meV_per_atom": 50, "magnetic_order": "ferromagnetic"}, "notes_on_the_results": {"notes": ["The zone's boundary is listed only where a wave doubles the cell. The softest mode there has 33% of its kinetic energy on In, 30% on Ru and 28% on O, and moves the atoms mostly perpendicular to c.", "It's calculated as a metal, without LO–TO splitting, so if the real crystal has a gap, the top of each band of modes may be too low.", "The forces are those of its calculated ferromagnetic order at 0 K.", "The remaining notes are on the crystal's structure and ground state.", "The Ru ions lie on a symmetry axis and, by a rough count from the net moment, may have their d level partly filled. Uniform strains that split it led to no clearly lower state, but no run started from a Jahn–Teller distortion that alternates from ion to ion. So r²SCAN could have missed a gap that needs such a distortion, or an order of the orbitals or charges.", "The ground state leaves out spin–orbit coupling, which is strong on Ru, and can change or remove the moments, and with them the order and any gap."]}, "run_times": {"this_property": ["r²SCAN single point, 48 runs (spin-polarised): from 10 s (18 atoms, 256 k-points) to 2.8 min (36 atoms, 128 k-points) on 16 vCPUs, summing to 76 min.", "phonopy, phonon spectrum and thermal properties from given force constants (18 atoms): 2 s on 4 vCPUs (AMD EPYC).", "phonopy, phonon density of states from given force constants (18 atoms): 1 s on 4 vCPUs (AMD EPYC).", "phonopy, phonon dispersion from given force constants (18 atoms): 1 s on 4 vCPUs (AMD EPYC).", "Together these used 20 vCPU-hours."]}}